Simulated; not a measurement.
{"formula": "Ta2CoIrSn2", "space_group": "Pm", "property": "band gap", "method": {"name": "HSE06, without phonons or spin–orbit coupling, but for the values that name the coupling", "program": "dft", "known_error": "In our tests on eight compounds of Cr, Fe, Co or Ni without moments, HSE06's gap was always wider than the measured one, by 0.5 to 2.3 eV, about as much as it lay above plain r²SCAN's."}, "notes": ["In our tests on eight semiconductors of Ru or Ir, HSE06's gaps were 0.3 eV wider than measured on average, and r²SCAN's were the nearer in six.", "The change that spin–orbit coupling makes to the gap is from HSE06 made self-consistent with it.", "HSE06's band edges weren't searched for again with the coupling, so its gap with that may really be narrower.", "Coordinates of k are in the reciprocal axes of the conventional cell.", "The remaining notes are on the crystal's structure and ground state.", "r²SCAN puts the magnetic metals Cr, Fe and Co too low in energy beside many of their compounds, so one that has been made can seem unstable, most of all where that element is among its competing phases."], "caution": "The crystal's structure or ground state is in some doubt; see the notes after the results.", "structure": {"cell": {"a": 7.437, "b": 4.284, "c": 14.217, "beta": 99.85}, "sites": [["Ta", "1a", 0, 0, 0], ["Ta", "1a", 0.243, 0, 0.7491], ["Ta", "1a", 0.4911, 0, 0.49], ["Ta", "1a", 0.7519, 0, 0.2496], ["Ta", "1b", 0.2416, 0.5, 0.2491], ["Ta", "1b", 0.4888, 0.5, 0.9974], ["Ta", "1b", 0.7439, 0.5, 0.7468], ["Ta", "1b", 0.9935, 0.5, 0.4897], ["Co", "1a", 0.0589, 0, 0.187], ["Co", "1a", 0.3045, 0, 0.9361], ["Co", "1a", 0.8079, 0, 0.4301], ["Co", "1b", 0.3045, 0.5, 0.4297], ["Ir", "1a", 0.5546, 0, 0.6819], ["Ir", "1b", 0.0558, 0.5, 0.6827], ["Ir", "1b", 0.558, 0.5, 0.1858], ["Ir", "1b", 0.8077, 0.5, 0.9363], ["Sn", "1a", 0.1207, 0, 0.3709], ["Sn", "1a", 0.3593, 0, 0.1206], ["Sn", "1a", 0.6079, 0, 0.8742], ["Sn", "1a", 0.8655, 0, 0.6114], ["Sn", "1b", 0.1293, 0.5, 0.8755], ["Sn", "1b", 0.3648, 0.5, 0.6117], ["Sn", "1b", 0.6214, 0.5, 0.3764], ["Sn", "1b", 0.8821, 0.5, 0.1273]], "relaxed_in": "r²SCAN", "starting_structure": "a calculated one from the Open Quantum Materials Database"}, "values": {"band_gap_eV": 1.45, "gap_type": "indirect", "valence_top_at": "Γ", "conduction_bottom_at": "zone-boundary point k = (0.5, 0.5, −0.5)", "least_direct_gap_eV": 1.5, "least_direct_gap_at": "zone-boundary point k = (0.5, 0.5, −0.5)", "band_gap_with_spin_orbit_eV": 1.35, "least_direct_gap_with_spin_orbit_eV": 1.46}, "ground_state": {"method": "r²SCAN", "program": "dft", "energy_above_hull_meV_per_atom": 21, "band_gap_eV": 1.17, "band_gap_with_spin_orbit_eV": 1.06, "magnetic_order": "none"}, "notes_on_the_results": {"notes": ["The remaining notes are on the crystal's structure and ground state.", "The ground state's band edges weren't searched for again with spin–orbit coupling, so its gap with that may be too wide."]}, "run_times": {"this_property": ["HSE06 single point with band energies (24 atoms, 40 k-points, bands at 4 k-points): 67 s on 32 vCPUs (Intel Xeon).", "HSE06 single point with band energies (24 atoms, 8 k-points, bands at 1 k-point): 31 s on 16 vCPUs (Intel Xeon).", "HSE06+SOC single point with band energies (24 atoms, 8 k-points, bands at 1 k-point): 4.5 min on 32 vCPUs (Intel Xeon).", "Together these used 3.1 vCPU-hours."]}}